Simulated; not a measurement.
{"formula": "CeO2", "space_group": "Fm-3m", "property": "an error bar on a formation energy", "method": {"name": "BEEF-vdW's ensemble, starting from the crystal as relaxed in r²SCAN", "program": "VASP 6.6.1", "settings": {"compare": "elements"}, "run_in": "BEEF-vdW", "as_run": ["Energies in BEEF-vdW, by VASP. Each spread is one standard deviation over its ensemble of functionals, with the structures and densities held.", "The crystal was relaxed again in BEEF-vdW, without spin, as its ground state had no moments, and its volume grew by 3.6%."], "by_quantity": ["formation energy: BEEF-vdW, with its ensemble's spread"], "in_general": "The crystal, its elements and competing phases are relaxed in BEEF-vdW, a trained functional with an ensemble of variants (Wellendorff et al., 2012). Of our 124 nonmagnetic compounds, 65% had a measured enthalpy within one spread. BEEF-vdW's formation enthalpies were 0.18 eV per atom too shallow for insulators, 0.12 for carbides, nitrides and borides, and about right for intermetallics. The spread misses errors that all variants share, as in NiO. VASP gives the energies, their parts, forces and stresses, and ASE makes the ensemble's members from the parts. Our own scripts step the structures to their minima, take differences between phases, and work out the members' spread and shares."}, "notes": ["Energies in BEEF-vdW, by VASP. Each spread is one standard deviation over its ensemble of functionals, with the structures and densities held.", "It wasn't set against any competing phase."], "values": {"formation_energy_in_BEEF-vdW_in_eV_per_atom": -3.411, "spread_of_the_formation_energy_over_BEEF-vdW's_ensemble_in_eV_per_atom": 0.295}, "structure": {"cell": {"a": 5.438}, "sites": [["Ce", "4a", 0, 0, 0], ["O", "8c", 0.25, 0.25, 0.25]], "relaxed_in": "r²SCAN", "starting_structure": "a measured one from the Crystallography Open Database"}, "notes_on_the_results": {"notes": ["The crystal was relaxed again in BEEF-vdW, without spin, as its ground state had no moments, and its volume grew by 3.6%.", "Formation energy: −3.411 eV per atom, with a spread of 0.295, from fcc Ce (space group Fm-3m) and O₂ molecules."], "on_the_method": {"uncertainty_of_the_calculation": {"formation energy": "0.29 eV per atom"}}}, "run_times": {"this_calculation": ["VASP, BEEF-vdW single point, 2 runs (3 atoms): 13 s (5×5×5 k-mesh, light settings) and 19 s (8×8×8 k-mesh) on 16 vCPUs (AMD EPYC).", "The learned potential PET-OMat, finite-difference Hessian to precondition DFT's relaxation (3 atoms): 7 s on 4 vCPUs (AMD EPYC).", "VASP, BEEF-vdW relaxation (3 atoms, 5×5×5 k-mesh, 3 steps): 26 s on 16 vCPUs (AMD EPYC).", "VASP, BEEF-vdW single point with its error ensemble, 3 runs: from 17 s (1 atom, 16×16×16 k-mesh) to 4.4 min (2 atoms, 1 k-point, spin-polarised) on 16 vCPUs (AMD EPYC), summing to 5.0 min.", "Together these used 96 vCPU-minutes."]}}